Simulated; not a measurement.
{"fragment": "CH3OH", "formula": "CH4O", "face": "C49-TiSi₂(021)", "about": "Part of a network of reactions for the thermal atomic layer deposition of TiSi2 on itself. The slab was cut from the crystal at rev-vdW-DF2's lattice (a = 3.537, b = 13.585, c = 3.572 Å), and is 8.6 Å thick, with its lowest 56% of atoms held and Si outermost. In rev-vdW-DF2 it had the lowest surface energy, by only 0.1%, of 34 endings of 9 low-index faces that aren't polar, each in its smallest cell, at chemical potentials midway between those of the film's equilibria with its two neighbouring solids. In rev-vdW-DF2's tests of this slab with Cl, CO and an adatom, a finer k-mesh than the energies' moved an energy of adsorption by up to 0.010 eV (0.7%), a wider cell (where the site was the same) by 0.01 eV (0.8%), and more held layers by 0.04 eV (3.3%), where the percentages are of those energies' mean size. By rev-vdW-DF2's static energies this ending would take up more Si even at the film's Si-poor limit, so a lone fragment here binds to a face that would probably be partly covered. The solid TiSi2 of a cycle's reactions is the usual form, against which this one's static energy is -0.015 eV an atom in rev-vdW-DF2. The film is taken to be this form of the crystal, though it may grow in another, or be amorphous.", "method": "Plane-wave PAW DFT. rev-vdW-DF2 made the structures and vibrations, from starts that learned potentials proposed, and r²SCAN+rVV10, optB88-vdW and RPBE are single points on those structures. optB88-vdW is close kin to rev-vdW-DF2, so their agreement shows little, and RPBE has no dispersion, so it binds large fragments too weakly. A star marks what is adsorbed. Each fragment is alone in its cell on a clean face, where a film that grows is crowded and rough. Energies are electronic, with no zero-point energy unless they say so. The slab is Ti30Si60, with its lowest 50 atoms held, in a cell of 1.36 nm² by 25 Å, with a dipole correction. Its k-mesh is 2×2 shifted for structures and 3×3 for energies, which are extrapolated from a Gaussian smearing of 0.2 eV. Each energy had a search for lower electronic states. rev-vdW-DF2's also tested for a magnet, and the other methods have spin only where it found one. Free molecules and solids were relaxed in rev-vdW-DF2 too, in cells and meshes of their own, and each method has one cutoff for them and the slab. Atoms count as bonded within 1.22 times the sum of their covalent radii plus 0.1 Å, and hollows of different stacking aren't told apart. Wavenumbers are with the slab held still, so by the reduced mass the stretch of a bond to one of its atoms is too low, by up to about half where that atom is much the lighter.", "search": "The learned potential PET-MAD relaxed 40 starts, which were made by docking it at random sites. It then tried 16 changes to the lowest. Another learned potential relaxed 96 more starts. DFT relaxed 5 of the proposed structures.", "known_errors": ["Against 9 binding energies of H, O and small molecules on Ru, Rh and Ir, derived from measurements, the mean absolute error was 0.33 eV (29% of the mean size) in rev-vdW-DF2, 0.49 (43%) in r²SCAN+rVV10, 0.33 (29%) in optB88-vdW and 0.29 (25%) in RPBE. In rev-vdW-DF2, all of them were too strong. RPBE's error is mostly that of NH₃ and two alkanes, which it binds too weakly or not at all. In rev-vdW-DF2, 7 differences between them of over 0.2 eV (0.61 on average) were 25% off, and 100% had the right sign. So rev-vdW-DF2 missed our pass mark (0.2 eV and 25%, with differences under 50% off and 85% right in sign). Trends between faces are barely tested. No measured case had a halogen, a precursor or a large ligand, or was on Mo or a compound.", "A random 75 early fragments were searched again, about three times as hard and from another seed. In rev-vdW-DF2 that found a state over 0.1 eV lower (3% of a mean formation energy) in 6 of them, by at most 0.8 eV. The larger ones among them had had about 50 to 65 starts on PET-MAD, where later ones have 112."], "adsorption_energy_eV": {"reaction": "CH3OH(g) → CH3OH*", "rev-vdW-DF2": -0.51, "r²SCAN+rVV10": -0.57, "optB88-vdW": -0.52, "RPBE": -0.06, "range": "0.51 eV, 123% of their mean size (0.06 eV without RPBE)", "signs": "agree"}, "formation_energy_eV": {"reaction": "CH4(g) + H2O(g) → CH3OH* + H2(g)", "rev-vdW-DF2": 0.67, "r²SCAN+rVV10": 0.71, "optB88-vdW": 0.63, "RPBE": 1.23, "range": "0.60 eV, 74% of their mean size (0.08 eV without RPBE)", "signs": "agree"}, "desorption": {"about": "Whole, by detailed balance with an ideal gas, assuming that every collision sticks with no barrier, on 15 sites a nm². It may react sooner. The adsorbate's atoms vibrate harmonically on a rigid slab, with imaginary modes and those under 50 cm⁻¹ raised to that, which understates the entropy of what is loosely bound.", "°C": [200, 300, 400], "rev-vdW-DF2_zero_point_change_on_adsorbing_eV": 0.04, "free_energy_of_adsorption_at_10_Pa_eV": {"rev-vdW-DF2": [0.65, 0.88, 1.1], "r²SCAN+rVV10": [0.59, 0.82, 1.04], "optB88-vdW": [0.64, 0.87, 1.09]}, "log10_rate_constant_per_s": {"rev-vdW-DF2": [11.1, 11.8, 12.3], "r²SCAN+rVV10": [10.4, 11.3, 11.9], "optB88-vdW": [11.0, 11.7, 12.3], "range": [0.7, 0.5, 0.4]}, "unbound_at_this_structure_or_too_weakly_bound_for_a_rate_in": ["RPBE"]}, "in_rev-vdW-DF2": {"bonded": "O to 1 Si", "bonds_to_the_slab_Å": {"O5–Si(s)": [2.07]}, "own_bonds_Å": {"C1–H2": 1.1, "C1–H3": 1.1, "C1–H4": 1.1, "C1–O5": 1.46, "O5–H6": 0.99}, "bader_charge_e": -0.04, "bader_charges_e": {"C1": 0.43, "H2": 0.05, "H3": 0.04, "H4": 0.04, "O5": -1.16, "H6": 0.56}, "work_function_eV": {"clean": 4.95, "with_it": 4.29}, "largest_move_of_a_slab_atom_Å": 0.04, "wavenumbers_cm-1": "38 67 95 130 148 228 600 936 1057 1127 1296 1411 1435 1443 2951 3037 3064 3312", "poses_and_their_eV_above_it_on_the_structures_mesh": [["O to 1 Ti", -0.01], ["O to 1 Si", 0.0], ["O to 1 Si", 0.22]], "structure_Å": "C1 0.00 0.00 2.90; H2 -0.70 -0.84 2.93; H3 0.05 0.49 3.88; H4 0.99 -0.35 2.59; O5 -0.53 0.94 1.93; H6 0.12 1.66 1.74; Si(s) -1.05 0.29 0.03"}, "run_times": ["a search for a fragment's poses with the learned potential PET-MAD (96 atoms): 335 s on 16 vCPUs (Intel Xeon).", "relaxations with a learned potential, and not DFT (96 atoms): 31 s on one shared H100.", "rev-vdW-DF2 relaxation of a slab, 6 runs (90 to 96 atoms): 52 to 462 s each on 16 vCPUs (AMD EPYC, Intel Xeon).", "rev-vdW-DF2 single point on a slab, with a search for lower electronic states, 4 runs (90 to 96 atoms): 31 to 637 s each on 16 vCPUs (AMD EPYC, Intel Xeon).", "r²SCAN+rVV10 single point on a slab, with a search for lower electronic states, 2 runs (90 to 96 atoms): 119 to 188 s each on 16 vCPUs (AMD EPYC).", "optB88-vdW single point on a slab, with a search for lower electronic states, 2 runs (90 to 96 atoms): 33 to 74 s each on 16 vCPUs (AMD EPYC, Intel Xeon).", "RPBE single point on a slab, with a search for lower electronic states, 2 runs (90 to 96 atoms): 42 to 44 s each on 16 vCPUs (AMD EPYC).", "rev-vdW-DF2 force constants of an adsorbate by finite differences in the DFT code (96 atoms): 1,746 s on 16 vCPUs (Intel Xeon)."]}